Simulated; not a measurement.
{"series": "Al(CH3CH(CH2)CH3)2(CH3O)* → Al(CH3CH(CH2)CH3)(CH3O)* + CH3CH(CH2)CH3* (CH3CH(CH2)CH3 is isobutyl, C4H9), on the clean faces of conductors", "what_changes": "the face", "about": "These values are gathered from the members' own records, and the series may have further members that aren't given here. A pair of members is compared in the methods that have both. The methods disagree on it if two put it in opposite orders, each by more than any stated margin, and it's otherwise too close to tell if one is within that margin. Signs are counted likewise. A percentage is null where the mean size is within the margin. Agreement between methods doesn't show that they're right.", "quantities": [{"quantity": "the reaction's energy, in eV", "methods_and_checks": ["Plane-wave PAW DFT. rev-vdW-DF2 made the structures and vibrations, from starts that learned potentials proposed, and r²SCAN+rVV10, optB88-vdW and RPBE are single points on those structures. optB88-vdW is close kin to rev-vdW-DF2, so their agreement shows little, and RPBE has no dispersion, so it binds large fragments too weakly. A star marks what is adsorbed. Each fragment is alone in its cell on a clean face, where a film that grows is crowded and rough. Energies are electronic, with no zero-point energy unless they say so. Against 9 binding energies of H, O and small molecules on Ru, Rh and Ir, derived from measurements, the mean absolute error was 0.33 eV (29% of the mean size) in rev-vdW-DF2, 0.49 (43%) in r²SCAN+rVV10, 0.33 (29%) in optB88-vdW and 0.29 (25%) in RPBE. In rev-vdW-DF2, all of them were too strong. RPBE's error is mostly that of NH₃ and two alkanes, which it binds too weakly or not at all. In rev-vdW-DF2, 7 differences between them of over 0.2 eV (0.61 on average) were 25% off, and 100% had the right sign. So rev-vdW-DF2 missed our pass mark (0.2 eV and 25%, with differences under 50% off and 85% right in sign). Trends between faces are barely tested. No measured case had a halogen, a precursor or a large ligand, or was on Mo or a compound. In all 26 whole reactions that were checked against tabulated enthalpies (of metal halides, carbonyls and RuO₄), all four methods put the way from the gaseous precursor to the film too far uphill, by a mean 1.6 to 1.9 eV a molecule (47% to 57% of the mean size). Their spread doesn't show this error, and how it's shared among the steps is unknown."], "members": [{"member": "Al₃Ta(110)", "note": "Al(CH3CH(CH2)CH3)2(CH3O)* is 0.13 eV higher in rev-vdW-DF2 in the lowest pose found with no bond past the usual limit.", "rev-vdW-DF2": 0.2, "r²SCAN+rVV10": 0.3, "optB88-vdW": 0.21, "RPBE": -0.1}, {"member": "D0₂₃-ZrAl₃(110)", "rev-vdW-DF2": -0.21, "r²SCAN+rVV10": -0.09, "optB88-vdW": -0.19, "RPBE": -0.49}], "agreement": {"margin": 0.05, "all methods but RPBE": {"on_each_member's_sign": {"agree": 2, "disagree": 0}, "on_each_pair's_order": {"agree": 1, "disagree": 0}}, "all methods": {"on_each_member's_sign": {"agree": 1, "disagree": 1}, "on_each_pair's_order": {"agree": 1, "disagree": 0}}, "r²SCAN+rVV10 against rev-vdW-DF2": {"on_each_member's_sign": {"agree": 2, "disagree": 0}, "on_each_pair's_order": {"agree": 1, "disagree": 0}, "mean_difference": 0.11, "mean_absolute_difference_as_percent_of_the_mean_size": 53.7, "mean_absolute_difference_in_changes_between_members_as_percent_of_their_mean_size": 4.9}, "optB88-vdW against rev-vdW-DF2": {"on_each_member's_sign": {"agree": 2, "disagree": 0}, "on_each_pair's_order": {"agree": 1, "disagree": 0}, "mean_difference": 0.015, "mean_absolute_difference_as_percent_of_the_mean_size": 7.3, "mean_absolute_difference_in_changes_between_members_as_percent_of_their_mean_size": 2.4}, "RPBE against rev-vdW-DF2": {"on_each_member's_sign": {"agree": 1, "disagree": 1}, "on_each_pair's_order": {"agree": 1, "disagree": 0}, "mean_difference": -0.29, "mean_absolute_difference_as_percent_of_the_mean_size": 141.5, "mean_absolute_difference_in_changes_between_members_as_percent_of_their_mean_size": 4.9}}}, {"quantity": "the barrier, as the rise from the reactants to the highest of them, the top and the products, in eV", "methods_and_checks": ["Plane-wave PAW DFT. rev-vdW-DF2 made the structures and vibrations, from starts that learned potentials proposed, and r²SCAN+rVV10, optB88-vdW and RPBE are single points on those structures. optB88-vdW is close kin to rev-vdW-DF2, so their agreement shows little, and RPBE has no dispersion, so it binds large fragments too weakly. A star marks what is adsorbed. Each fragment is alone in its cell on a clean face, where a film that grows is crowded and rough. Energies are electronic, with no zero-point energy unless they say so. Against 15 barriers of small molecules on Ru, Rh, Ir and NiAl, derived from measurements (three are those of functionals that match molecular beams, one of them RPBE), the mean absolute error was 0.41 eV (46% of the mean size) in rev-vdW-DF2, 0.50 (55%) in r²SCAN+rVV10, 0.35 (39%) in optB88-vdW and 0.16 (18%) in RPBE. On average rev-vdW-DF2 put the 7 from the gas 0.56 eV (77%) too low, the 5 splittings on the surface 0.29 eV (31%) too low and the 3 recombinations 0.28 eV (22%) too high. In rev-vdW-DF2, 29 differences between them of over 0.2 eV (0.87 on average) were 58% off, and 86% had the right sign. So rev-vdW-DF2 missed our pass mark (0.2 eV and 25%, with differences under 50% off and 85% right in sign). RPBE met it. Trends between faces are barely tested. No measured case had a halogen, a precursor or a large ligand, or was on Mo or a silicide. In all 26 whole reactions that were checked against tabulated enthalpies (of metal halides, carbonyls and RuO₄), all four methods put the way from the gaseous precursor to the film too far uphill, by a mean 1.6 to 1.9 eV a molecule (47% to 57% of the mean size). Their spread doesn't show this error, and how it's shared among the steps is unknown."], "members": [{"member": "Al₃Ta(110)", "note": "Al(CH3CH(CH2)CH3)2(CH3O)* is 0.13 eV higher in rev-vdW-DF2 in the lowest pose found with no bond past the usual limit. ", "rev-vdW-DF2": 0.2, "r²SCAN+rVV10": 0.3, "optB88-vdW": 0.21, "RPBE": 0.16}, {"member": "D0₂₃-ZrAl₃(110)", "note": "On the lowest proposed path DFT found no saddle, and its start relaxed straight to the products.", "rev-vdW-DF2": 0.0, "r²SCAN+rVV10": 0.0, "optB88-vdW": 0.0, "RPBE": 0.0}], "agreement": {"margin": 0.05, "all methods but RPBE": {"on_each_member's_sign": {"agree": 1, "disagree": 0, "too_close_to_tell": 1}, "on_each_pair's_order": {"agree": 1, "disagree": 0}}, "all methods": {"on_each_member's_sign": {"agree": 1, "disagree": 0, "too_close_to_tell": 1}, "on_each_pair's_order": {"agree": 1, "disagree": 0}}, "r²SCAN+rVV10 against rev-vdW-DF2": {"on_each_member's_sign": {"agree": 1, "disagree": 0, "too_close_to_tell": 1}, "on_each_pair's_order": {"agree": 1, "disagree": 0}, "mean_difference": 0.05, "mean_absolute_difference_as_percent_of_the_mean_size": 50.0, "mean_absolute_difference_in_changes_between_members_as_percent_of_their_mean_size": 50.0}, "optB88-vdW against rev-vdW-DF2": {"on_each_member's_sign": {"agree": 1, "disagree": 0, "too_close_to_tell": 1}, "on_each_pair's_order": {"agree": 1, "disagree": 0}, "mean_difference": 0.005, "mean_absolute_difference_as_percent_of_the_mean_size": 5.0, "mean_absolute_difference_in_changes_between_members_as_percent_of_their_mean_size": 5.0}, "RPBE against rev-vdW-DF2": {"on_each_member's_sign": {"agree": 1, "disagree": 0, "too_close_to_tell": 1}, "on_each_pair's_order": {"agree": 1, "disagree": 0}, "mean_difference": -0.02, "mean_absolute_difference_as_percent_of_the_mean_size": 20.0, "mean_absolute_difference_in_changes_between_members_as_percent_of_their_mean_size": 20.0}}}]}